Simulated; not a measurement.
{"subject": "A step of wet etching: the Ge–O bond of GeH(GeH₃)₂–OH, attacked in water by HF₂⁻, with 3 further water molecules", "context": "The cluster is a free molecule that stands for one site of germanium, with no lattice to hold it. The etchant is met in buffered and dilute HF. Clusters and etchants are crossed systematically, so this needn't be a workable etch, and one step's rate isn't a film's etch rate.", "cluster_smiles": "[GeH3][GeH:1]([GeH3])[OH:2]", "etchant_smiles": "[F-:3].F", "numbered_atoms": "1 is the centre, 2 leaves it, and 3 or an atom like it attacks. Protons on N, O, S and halogens are free to move, so the names are of the starting forms.", "total_charge": -1, "method": {"search": "A learned potential (OrbMol-v2), with a correction for the solvent that we fitted to DFT, searched at random for the complexes, intermediates and saddles, with protons passing directly or by way of the other molecules. It kept only paths on which the named etchant breaks the named bond, though a water may bind the centre too, and which leave the cluster's other bonds whole. So an attack by another of the molecules, on another bond or on a capping group may be faster. Most of that search ran on a quicker network that we taught to copy the potential, which then refined the lowest. All structures are closed shells, so no path by way of radicals, or of the solid's own electrons and holes, was searched.", "structures_and_vibrations": "B3LYP-D4 in PySCF, in a C-PCM continuum of water with SMD's radii (but at least 2 Å for metals), then converged the lowest candidates, followed each saddle downhill to both its ends by relaxations in short steps, and gave the vibrations, by differences of its forces. Its basis is def2-SVP on H to F, and def2-TZVP on heavier atoms without the main groups' f functions, with diffuse functions on N, chalcogens and halogens. Every structure, vibration and energy here is from DFT or beyond. ", "energies": "Final energies are single points by PySCF, in the def2-TZVPD basis with density fitting, in SMD's continuum of water at 25 °C, with SMD18's radii for Br and I and at least 2 Å for each metal. Elements past Kr have def2's scalar-relativistic core potentials, and there is no other relativity, no spin–orbit coupling and no counterpoise correction. The second continuum is C-PCM, with 1.2 times the van der Waals radii (1.32 Å for H, and at least 2.4 Å for metals) and no surface tensions. The values in a vacuum are on the same structures. There most ions with two or more negative charges don't bind their last electrons, which only the basis holds in. CCSD(T) is a composite estimate of its basis limit in a vacuum, with ωB97M-V's solvation energy added: Hartree–Fock in quadruple zeta, MP2's correlation extrapolated from triple and quadruple zeta (both by PySCF), and Psi4's DLPNO-CCSD(T) less its local MP2 in triple zeta, with its normal cut-offs, but for a tight one on pairs and looser ones on triples. The bases are jun-cc-pV(n+d)Z for H, B to F and Al to Cl, cc-pwCVnZ for the d block, and aug-cc-pwCVnZ less its highest diffuse shell for the heavier p block, with core potentials from Cu on. The d block's outer cores and the heavier p block's d shells are correlated, and other cores are frozen. On 14 small reactions of ours, the local approximation was 0.014 eV (0.6% of their mean size) from canonical CCSD(T) on average, and at most 0.04 eV (3%), and bound every complex a little too weakly.", "charges_and_bond_orders": "Charges, Wiberg's bond orders (both in intrinsic atomic orbitals) and frontier levels are ωB97M-V's in SMD. Atoms are numbered by their lines in that point's own structure, and angles are in degrees.", "free_energies": "A free energy adds to each method's energy the zero-point and thermal terms of a rigid rotor and harmonic oscillator, with Grimme's free-rotor entropy for soft modes, at 1 mol/L. Each state is the lowest arrangement that was found for it, with no symmetry number or entropy of conformers, so values are for one bond. Changes of conformer and of hydrogen bonds, the moves of protons away from an intermediate's centre or within the reactants' and products' complexes, and a metal's uptake of water are all taken to be fast.", "barriers_and_rates": "The barrier is the largest rise in free energy along the path, from the separate reactants, their complex, or any intermediate that is reached before that rise's top. B3LYP-D4, with estimated thermal terms, judges which minima off the path are so reached. But where such a minimum seemed deep enough to raise the barrier, and its way in lay within about 30 kJ/mol of that top, ωB97M-V at 25 °C settles it for all methods. Every method's barrier is along the path that is lowest by ωB97M-V, which needn't be its own lowest. Rates are Eyring's, with no tunnelling or recrossing. The continuum is that of pure water at 25 °C at every temperature, which is a rough stand-in for a hot or concentrated bath, and its own entropy is counted in the energy. Bringing molecules together costs a gas's entropy here, so a barrier from the separate reactants probably grows too fast with temperature, by roughly 15 kJ/mol in 100 K, and these rates give no reliable activation energy."}, "known_errors": "These calculations missed their check against measurements, in every method. On 31 measured rates of molecules in water, ωB97M-V's barriers are 13 kJ/mol (17%) off on average, which is over a hundredfold in rate. It orders 49 of 53 clearly different pairs of molecules' rates rightly, but its differences are about as far off as the measured ones are large. Against 19 etch rates of Si, Ge and their compounds, each taken as one site's barrier, it's 27 kJ/mol (30%) off, and orders only 16 of 21 clear pairs rightly, so it doesn't predict selectivities. Its 22 activation energies are 30 kJ/mol (51%) too low on average. No molecule tested an oxidation, fluoride's attack on Si, or any bond of Si or Ge but Si–O, and nothing tested HfO₂, ZrO₂, a low-k film or any III–V compound but AlN. In our own tests, three new searches in place of the one, with an earlier and less thorough way of following them up, moved 102 barriers by 4 kJ/mol (6%) on average, 13 of them by over 10, and by at most 26. Converging and vibrating the structures again in a triple-zeta basis on every atom moved 21 smaller cases' barriers by 1.2 kJ/mol (1.4%) on average, and by at most 4. The forces leave out the grid's response. Adding it, on a finer grid, moved 34 structures' free energies by 0.3 kJ/mol on average (0.4% of a typical barrier), and by at most 3.", "separate_reactants": {"about": "The zero of every level is the cluster alone at 1 mol/L, and the etchant together with its waters at 1 mol/L, each in the continuum. The etchant's waters are arranged as in a further search, for forms with fewer hydrogen bonds, whose softer vibrations lower the free energy. ", "cluster": {"centre": "Ge2", "centre's_charge": 0.59, "centre's_neighbours": [{"atoms": "Ge2–O1", "group": "OH, which leaves", "length_ang": 1.845, "bond_order": 0.73, "charge": -0.89, "hydrogen_bonds_accepted": 0}, {"atoms": "Ge2–Ge3", "group": "GeH₃", "length_ang": 2.444, "bond_order": 0.96, "charge": 0.25, "angle_from_the_leaving_atom": 108}, {"atoms": "Ge2–Ge4", "group": "GeH₃", "length_ang": 2.443, "bond_order": 0.96, "charge": 0.25, "angle_from_the_leaving_atom": 108}, {"atoms": "Ge2–H6", "group": "H", "length_ang": 1.544, "bond_order": 0.95, "charge": -0.09, "angle_from_the_leaving_atom": 101}], "highest_filled_eV": -9.004, "lowest_empty_eV": 1.026}, "etchant_with_its_waters": {"molecules": "HF₂⁻ + 3 H₂O", "highest_filled_eV": -11.33, "imaginary_modes_counted_as_real_per_cm": ["52i"]}}, "mechanism": "associative: the centre takes a new group, and the bond breaks afterwards", "lowest_path_found": [{"point": "the reactants' complex", "molecules": "Ge₃H₈O + HF₂⁻ + 3 H₂O", "free_energy_at_25_C_kJ_per_mol": {"ωB97M-V": 29.7, "PBE0-D3(BJ)": 25.5, "r²SCAN-D4": 21.2, "LC-ωPBE-D3(BJ)": 32.2, "ωB97M-V in C-PCM": 27.1}, "energy_without_thermal_terms_by_ωB97M-V_kJ_per_mol": -38.7, "centre": "Ge2", "centre's_charge": 0.57, "centre's_neighbours": [{"atoms": "Ge2–O4", "group": "OH, which leaves", "length_ang": 1.842, "bond_order": 0.72, "charge": -0.83, "hydrogen_bonds_accepted": 2}, {"atoms": "Ge2–Ge1", "group": "GeH₃", "length_ang": 2.442, "bond_order": 0.96, "charge": 0.25, "angle_from_the_leaving_atom": 106}, {"atoms": "Ge2–Ge3", "group": "GeH₃", "length_ang": 2.441, "bond_order": 0.96, "charge": 0.26, "angle_from_the_leaving_atom": 108}, {"atoms": "Ge2–H13", "group": "H", "length_ang": 1.543, "bond_order": 0.95, "charge": -0.08, "angle_from_the_leaving_atom": 102}]}, {"point": "saddle 1", "what": "Between the two ends of its descents, Ge2–F5 forms, H18 moves from O8 to F6 and H22 moves from F5 to O8.", "unstable_mode_per_cm": "397i", "that_mode_mostly_changes": ["F6–H18", "F5–H22", "O8–H18", "O8–H22"], "free_energy_at_25_C_kJ_per_mol": {"ωB97M-V": 54.7, "PBE0-D3(BJ)": 54.9, "r²SCAN-D4": 45.1, "LC-ωPBE-D3(BJ)": 54.6, "ωB97M-V in C-PCM": 52.8}, "energy_without_thermal_terms_by_ωB97M-V_kJ_per_mol": -6.4, "centre": "Ge2", "centre's_charge": 0.55, "centre's_neighbours": [{"atoms": "Ge2–O4", "group": "OH, which leaves", "length_ang": 1.895, "bond_order": 0.63, "charge": -0.83, "hydrogen_bonds_accepted": 2}, {"atoms": "Ge2–Ge1", "group": "GeH₃", "length_ang": 2.435, "bond_order": 0.97, "charge": 0.27, "angle_from_the_leaving_atom": 103}, {"atoms": "Ge2–Ge3", "group": "GeH₃", "length_ang": 2.438, "bond_order": 0.96, "charge": 0.27, "angle_from_the_leaving_atom": 106}, {"atoms": "Ge2–F5", "group": "F", "length_ang": 2.629, "bond_order": 0.09, "charge": -0.67, "hydrogen_bonds_accepted": 1, "angle_from_the_leaving_atom": 169}, {"atoms": "Ge2–H13", "group": "H", "length_ang": 1.534, "bond_order": 0.95, "charge": -0.08, "angle_from_the_leaving_atom": 96}], "other_changing_bonds": [{"atoms": "F5–H22", "length_ang": 1.221, "bond_order": 0.34}, {"atoms": "F6–H18", "length_ang": 1.214, "bond_order": 0.34}, {"atoms": "O8–H18", "length_ang": 1.145, "bond_order": 0.49}, {"atoms": "O8–H22", "length_ang": 1.139, "bond_order": 0.5}]}, {"point": "intermediate 1", "what": "an adduct", "molecules": "Ge₃H₈OF⁻ + HF + 3 H₂O", "free_energy_at_25_C_kJ_per_mol": {"ωB97M-V": 46.3, "PBE0-D3(BJ)": 49.5, "r²SCAN-D4": 41.6, "LC-ωPBE-D3(BJ)": 51.1, "ωB97M-V in C-PCM": 38.5}, "energy_without_thermal_terms_by_ωB97M-V_kJ_per_mol": -20.2, "centre": "Ge2", "centre's_charge": 0.58, "centre's_neighbours": [{"atoms": "Ge2–O4", "group": "OH, which leaves", "length_ang": 2.007, "bond_order": 0.48, "charge": -0.81, "hydrogen_bonds_accepted": 1}, {"atoms": "Ge2–Ge1", "group": "GeH₃", "length_ang": 2.432, "bond_order": 0.97, "charge": 0.27, "angle_from_the_leaving_atom": 97}, {"atoms": "Ge2–Ge3", "group": "GeH₃", "length_ang": 2.438, "bond_order": 0.96, "charge": 0.26, "angle_from_the_leaving_atom": 97}, {"atoms": "Ge2–F5", "group": "F", "length_ang": 2.185, "bond_order": 0.24, "charge": -0.66, "hydrogen_bonds_accepted": 2, "angle_from_the_leaving_atom": 174}, {"atoms": "Ge2–H13", "group": "H", "length_ang": 1.537, "bond_order": 0.94, "charge": -0.09, "angle_from_the_leaving_atom": 90}], "imaginary_modes_counted_as_real_per_cm": ["13i"]}, {"point": "saddle 2", "what": "Between the two ends of its descents, H18 moves from F6 to O8 and H22 moves from O8 to O4.", "unstable_mode_per_cm": "795i", "that_mode_mostly_changes": ["O4–H22", "O8–H22", "F6–H18", "O8–H18"], "free_energy_at_25_C_kJ_per_mol": {"ωB97M-V": 59.0, "PBE0-D3(BJ)": 59.4, "r²SCAN-D4": 46.4, "LC-ωPBE-D3(BJ)": 60.3, "ωB97M-V in C-PCM": 59.1}, "energy_without_thermal_terms_by_ωB97M-V_kJ_per_mol": -5.3, "centre": "Ge2", "centre's_charge": 0.57, "centre's_neighbours": [{"atoms": "Ge2–O4", "group": "OH, which leaves", "length_ang": 2.036, "bond_order": 0.45, "charge": -0.81, "hydrogen_bonds_accepted": 1}, {"atoms": "Ge2–Ge1", "group": "GeH₃", "length_ang": 2.439, "bond_order": 0.96, "charge": 0.26, "angle_from_the_leaving_atom": 95}, {"atoms": "Ge2–Ge3", "group": "GeH₃", "length_ang": 2.432, "bond_order": 0.97, "charge": 0.28, "angle_from_the_leaving_atom": 98}, {"atoms": "Ge2–F5", "group": "F", "length_ang": 2.147, "bond_order": 0.27, "charge": -0.66, "hydrogen_bonds_accepted": 2, "angle_from_the_leaving_atom": 171}, {"atoms": "Ge2–H13", "group": "H", "length_ang": 1.533, "bond_order": 0.94, "charge": -0.09, "angle_from_the_leaving_atom": 87}], "other_changing_bonds": [{"atoms": "O4–H22", "length_ang": 1.276, "bond_order": 0.37}, {"atoms": "F6–H18", "length_ang": 1.216, "bond_order": 0.34}, {"atoms": "O8–H18", "length_ang": 1.145, "bond_order": 0.49}, {"atoms": "O8–H22", "length_ang": 1.154, "bond_order": 0.48}]}, {"point": "intermediate 2", "what": "an adduct", "molecules": "Ge₃H₉OF + F⁻ + 3 H₂O", "free_energy_at_25_C_kJ_per_mol": {"ωB97M-V": 31.3, "PBE0-D3(BJ)": 36.5, "r²SCAN-D4": 30.3, "LC-ωPBE-D3(BJ)": 37.6, "ωB97M-V in C-PCM": 29.2}, "energy_without_thermal_terms_by_ωB97M-V_kJ_per_mol": -45.5, "centre": "Ge2", "centre's_charge": 0.61, "centre's_neighbours": [{"atoms": "Ge2–O4", "group": "OH₂, which leaves", "length_ang": 2.468, "bond_order": 0.19, "charge": -0.79, "hydrogen_bonds_accepted": 0}, {"atoms": "Ge2–Ge1", "group": "GeH₃", "length_ang": 2.434, "bond_order": 0.97, "charge": 0.27, "angle_from_the_leaving_atom": 81}, {"atoms": "Ge2–Ge3", "group": "GeH₃", "length_ang": 2.44, "bond_order": 0.97, "charge": 0.26, "angle_from_the_leaving_atom": 87}, {"atoms": "Ge2–F5", "group": "F", "length_ang": 1.889, "bond_order": 0.48, "charge": -0.67, "hydrogen_bonds_accepted": 0, "angle_from_the_leaving_atom": 175}, {"atoms": "Ge2–H13", "group": "H", "length_ang": 1.538, "bond_order": 0.94, "charge": -0.09, "angle_from_the_leaving_atom": 79}]}, {"point": "held point 1", "what": "No lower saddle was found for this part, in which Ge2–O4 breaks. In its place this is the structure relaxed with Ge2–O4 held apart, from which DFT falls to the bonded side when it's let go.", "force_left_on_that_bond_eV_per_ang": 0.06, "free_energy_at_25_C_kJ_per_mol": {"ωB97M-V": 34.5, "PBE0-D3(BJ)": 40.3, "r²SCAN-D4": 34.8, "LC-ωPBE-D3(BJ)": 39.0, "ωB97M-V in C-PCM": 44.7}, "energy_without_thermal_terms_by_ωB97M-V_kJ_per_mol": -34.6, "centre": "Ge2", "centre's_charge": 0.6, "centre's_neighbours": [{"atoms": "Ge2–O4", "group": "OH₂, which leaves", "length_ang": 3.458, "bond_order": 0, "charge": -0.86, "hydrogen_bonds_accepted": 0}, {"atoms": "Ge2–Ge1", "group": "GeH₃", "length_ang": 2.441, "bond_order": 0.97, "charge": 0.27, "angle_from_the_leaving_atom": 79}, {"atoms": "Ge2–Ge3", "group": "GeH₃", "length_ang": 2.441, "bond_order": 0.97, "charge": 0.29, "angle_from_the_leaving_atom": 87}, {"atoms": "Ge2–F5", "group": "F", "length_ang": 1.846, "bond_order": 0.55, "charge": -0.59, "hydrogen_bonds_accepted": 1, "angle_from_the_leaving_atom": 166}, {"atoms": "Ge2–H13", "group": "H", "length_ang": 1.539, "bond_order": 0.94, "charge": -0.08, "angle_from_the_leaving_atom": 68}]}, {"point": "the products' complex", "molecules": "Ge₃H₇F₂⁻ + 4 H₂O", "free_energy_at_25_C_kJ_per_mol": {"ωB97M-V": 17.3, "PBE0-D3(BJ)": 28.5, "r²SCAN-D4": 18.5, "LC-ωPBE-D3(BJ)": 26.1, "ωB97M-V in C-PCM": 16.2}, "energy_without_thermal_terms_by_ωB97M-V_kJ_per_mol": -57.7, "centre": "Ge2", "centre's_charge": 0.61, "centre's_neighbours": [{"atoms": "Ge2–O4", "group": "OH₂, which leaves", "length_ang": 3.665, "bond_order": 0, "charge": -0.88, "hydrogen_bonds_accepted": 0}, {"atoms": "Ge2–Ge1", "group": "GeH₃", "length_ang": 2.435, "bond_order": 0.97, "charge": 0.27}, {"atoms": "Ge2–Ge3", "group": "GeH₃", "length_ang": 2.437, "bond_order": 0.97, "charge": 0.25}, {"atoms": "Ge2–F5", "group": "F", "length_ang": 1.968, "bond_order": 0.39, "charge": -0.66, "hydrogen_bonds_accepted": 1}, {"atoms": "Ge2–F6", "group": "F", "length_ang": 2.135, "bond_order": 0.27, "charge": -0.65, "hydrogen_bonds_accepted": 2}, {"atoms": "Ge2–H13", "group": "H", "length_ang": 1.537, "bond_order": 0.93, "charge": -0.09}]}], "barrier": {"at_25_C_kJ_per_mol": {"ωB97M-V": 59.0, "PBE0-D3(BJ)": 59.4, "r²SCAN-D4": 46.4, "LC-ωPBE-D3(BJ)": 60.3, "ωB97M-V in C-PCM": 59.1}, "range_over_the_methods_kJ_per_mol": 13.9, "that_range_as_percent_of_ωB97M-V's_barrier": 24, "by_ωB97M-V_it_runs": "from the separate reactants to saddle 2", "its_parts_by_ωB97M-V_kJ_per_mol": {"energy_in_a_vacuum": -12.2, "the_continuum": 6.9, "zero_point_energy": 0.4, "thermal_enthalpy": -5.5, "minus_T_times_entropy": 69.4}, "the_same_rise_by_the_structures'_B3LYP-D4_kJ_per_mol": 60.3}, "rates": [{"celsius": 25, "barrier_by_ωB97M-V_kJ_per_mol": 59.0, "log10_of_the_rate_per_second_with_1_mol_per_L_of_etchant": {"ωB97M-V": 2.4, "PBE0-D3(BJ)": 2.4, "r²SCAN-D4": 4.7, "LC-ωPBE-D3(BJ)": 2.2, "ωB97M-V in C-PCM": 2.4}, "log10_of_the_dilute_rate_constant_from_the_separate_reactants_by_ωB97M-V_L_per_mol_s": 2.4}, {"celsius": 80, "barrier_by_ωB97M-V_kJ_per_mol": 71.4, "log10_of_the_rate_per_second_with_1_mol_per_L_of_etchant": {"ωB97M-V": 2.3, "PBE0-D3(BJ)": 2.3, "r²SCAN-D4": 4.2, "LC-ωPBE-D3(BJ)": 2.1, "ωB97M-V in C-PCM": 2.3}}], "another_path": {"mechanism": "associative: the centre takes a new group, and the bond breaks afterwards", "points": ["the reactants' complex", {"point": "held point 2", "what": "No lower saddle was found for this part, in which Ge2–F6 forms and H18 moves from F5 to O4. In its place this is the structure relaxed with Ge2–F6 held apart, from which DFT falls to the bonded side when it's let go.", "force_left_on_that_bond_eV_per_ang": 0.07, "free_energy_at_25_C_kJ_per_mol": {"ωB97M-V": 62.6, "PBE0-D3(BJ)": 63.2, "r²SCAN-D4": 59.5, "LC-ωPBE-D3(BJ)": 62.6, "ωB97M-V in C-PCM": 68.6}, "energy_without_thermal_terms_by_ωB97M-V_kJ_per_mol": -5.7, "centre": "Ge2", "centre's_charge": 0.54, "centre's_neighbours": [{"atoms": "Ge2–O4", "group": "OH, which leaves", "length_ang": 1.89, "bond_order": 0.64, "charge": -0.79, "hydrogen_bonds_accepted": 1}, {"atoms": "Ge2–Ge1", "group": "GeH₃", "length_ang": 2.439, "bond_order": 0.97, "charge": 0.28, "angle_from_the_leaving_atom": 106}, {"atoms": "Ge2–Ge3", "group": "GeH₃", "length_ang": 2.441, "bond_order": 0.97, "charge": 0.26, "angle_from_the_leaving_atom": 104}, {"atoms": "Ge2–F6", "group": "F", "length_ang": 3.368, "bond_order": 0, "charge": -0.75, "hydrogen_bonds_accepted": 2, "angle_from_the_leaving_atom": 160}, {"atoms": "Ge2–H13", "group": "H", "length_ang": 1.535, "bond_order": 0.95, "charge": -0.07, "angle_from_the_leaving_atom": 98}]}, "intermediate 2", "held point 1", "the products' complex"], "barrier_at_25_C_kJ_per_mol": {"ωB97M-V": 62.6, "PBE0-D3(BJ)": 63.2, "r²SCAN-D4": 59.5, "LC-ωPBE-D3(BJ)": 62.6, "ωB97M-V in C-PCM": 68.6}}, "net_reaction": {"about": "That bond's reaction with the neutral reagent, between separate molecules in the continuum with no explicit water, each at 1 mol/L but for water, which is pure. Against eight measured equilibria, ωB97M-V's net reactions are 28 kJ/mol (109%) too favourable for the four in which HF replaces a borate's OH, and 6 (47%) off on average for the rest. Against the NBS tables (Wagman et al., J. Phys. Chem. Ref. Data 11, Suppl. 2, 1982), ωB97M-V in SMD hydrates a lone HF 14 kJ/mol (43%) too weakly, and a water 4 kJ/mol (16%) too strongly, which by itself makes the side with HF too high.", "smiles": "F + [OH][GeH]([GeH3])[GeH3] >> O + [F][GeH]([GeH3])[GeH3]", "free_energy_at_25_C_kJ_per_mol": {"ωB97M-V": -33.6, "PBE0-D3(BJ)": -30.3, "r²SCAN-D4": -32.9, "LC-ωPBE-D3(BJ)": -32.4, "CCSD(T)": -28.6, "ωB97M-V in C-PCM": -29.6}, "energy_without_thermal_terms_by_ωB97M-V_kJ_per_mol": -41.3}, "other_saddles_or_held_points": {"about": "These are the structures' own B3LYP-D4 energies, with no thermal terms, above the reactants' complex. None is on the paths above.", "list": [{"between": ["the products' complex", "intermediate 1"], "is_a_saddle": true, "energy_kJ_per_mol": 40.7, "changing_bonds_ang": ["Ge–O 2.17", "O–H 1.34", "F–H 1.15", "O–H 1.19", "O–H 1.11"]}]}, "starts_in_the_search": 9687, "series": ["Ge–OH, with H or GeH₃ on the centre, in which what changes is the number of GeH₃ groups on the centre", "GeH(GeH₃)₂–OH with each etchant"], "structures_ang": {"the separate cluster": ["O 2.057 -0.289 0.924", "Ge 0.764 0.193 -0.300", "Ge -0.419 -1.825 -1.007", "Ge -0.672 1.883 0.724", "H 1.656 -0.690 1.712", "H 1.636 0.779 -1.431", "H -1.472 -1.474 -2.078", "H 0.562 -2.861 -1.594", "H -1.140 -2.458 0.201", "H -1.389 1.284 1.951", "H 0.155 3.101 1.184", "H -1.737 2.357 -0.285"], "the reactants' complex": ["Ge -2.656 -1.536 -0.158", "Ge -0.485 -1.443 -1.273", "Ge 0.965 -3.349 -0.799", "O 0.354 0.068 -0.635", "F 1.033 2.647 2.531", "F 0.998 3.743 0.523", "O 0.513 0.051 2.088", "O -1.136 2.434 -0.653", "O 2.329 1.963 -1.123", "H -2.436 -1.534 1.369", "H -3.519 -0.314 -0.531", "H -3.417 -2.820 -0.544", "H -0.594 -1.140 -2.782", "H 0.353 -4.643 -1.374", "H 1.120 -3.514 0.726", "H 2.363 -3.142 -1.418", "H 1.020 3.190 1.567", "H -0.384 -0.137 2.404", "H 0.431 0.031 0.353", "H 0.670 1.000 2.306", "H -0.689 1.560 -0.709", "H -0.447 3.005 -0.255", "H 1.929 2.661 -0.565", "H 1.686 1.223 -1.049"], "saddle 1": ["Ge -1.617 1.062 -1.213", "Ge 0.388 0.022 -0.303", "Ge 1.976 -0.835 -1.942", "O 1.260 1.456 0.579", "F -1.039 -2.040 -1.091", "F -2.271 -0.455 2.377", "O -0.784 1.793 2.555", "O -2.421 -2.215 0.814", "O 3.844 0.685 1.066", "H -1.499 2.599 -1.097", "H -1.752 0.705 -2.708", "H -2.898 0.616 -0.486", "H 0.248 -0.865 0.940", "H 3.210 0.089 -2.035", "H 2.459 -2.249 -1.556", "H 1.322 -0.911 -3.337", "H 1.297 2.246 0.016", "H -2.338 -1.343 1.552", "H -1.292 0.956 2.442", "H -0.046 1.735 1.912", "H -3.342 -2.262 0.515", "H -1.761 -2.121 -0.109", "H 2.916 0.985 0.901", "H 4.137 0.347 0.207"], "intermediate 1": ["Ge 2.256 0.935 1.707", "Ge 0.778 1.282 -0.194", "Ge -1.599 0.772 -0.017", "O 0.619 3.275 -0.013", "F 1.091 -0.851 -0.547", "F -0.655 4.347 -1.697", "O -0.307 -2.052 -2.490", "O 0.139 -2.619 1.125", "O -1.956 -3.307 -0.519", "H 2.465 2.240 2.506", "H 3.635 0.428 1.234", "H 1.655 -0.123 2.654", "H 1.385 1.451 -1.595", "H -1.840 -0.373 0.987", "H -2.184 0.346 -1.380", "H -2.376 2.014 0.473", "H -0.089 3.862 -0.925", "H 0.262 3.525 0.853", "H -0.962 -2.517 -1.928", "H 0.243 -1.568 -1.831", "H 0.557 -1.944 0.525", "H 0.802 -3.318 1.224", "H -2.678 -2.702 -0.288", "H -1.243 -3.104 0.137"], "saddle 2": ["Ge -0.955 1.046 -1.013", "Ge 0.488 -0.629 0.017", "Ge 2.461 -1.358 -1.203", "O -0.715 -2.213 -0.418", "F 1.639 1.010 0.792", "F -2.345 0.114 2.245", "O -0.148 1.630 2.787", "O -2.689 -1.824 0.942", "O 2.328 2.879 -0.934", "H -0.265 1.588 -2.286", "H -2.306 0.429 -1.436", "H -1.227 2.243 -0.082", "H 0.359 -1.023 1.494", "H 3.597 -1.739 -0.230", "H 2.151 -2.580 -2.093", "H 2.969 -0.215 -2.106", "H -0.950 -2.255 -1.358", "H -2.519 -0.876 1.562", "H 0.519 1.452 2.088", "H -0.917 1.062 2.551", "H -3.455 -1.665 0.368", "H -1.781 -2.028 0.259", "H 2.066 2.177 -0.286", "H 1.696 2.776 -1.661"], "intermediate 2": ["Ge -0.850 -1.845 -2.822", "Ge 0.922 -0.693 -1.614", "Ge 0.584 1.629 -0.949", "O -0.530 -1.302 0.286", "F 2.109 -0.387 -3.052", "F 0.662 -0.815 2.528", "O -1.058 1.048 2.999", "O 2.996 0.149 1.922", "O -2.589 0.538 0.780", "H -0.887 -3.342 -2.450", "H -0.639 -1.721 -4.346", "H -2.212 -1.219 -2.462", "H 1.893 -1.544 -0.777", "H 1.566 2.538 -1.719", "H 0.803 1.832 0.562", "H -0.853 2.069 -1.296", "H -0.039 -1.151 1.145", "H -0.355 0.349 2.852", "H -1.312 -0.708 0.354", "H -0.592 1.894 2.927", "H 2.096 -0.215 2.151", "H 2.817 0.828 1.255", "H -2.450 1.254 0.141", "H -2.081 0.816 1.585"], "held point 1": ["Ge 1.409 -0.769 0.665", "Ge 0.756 0.977 -0.911", "Ge 1.724 0.821 -3.147", "O -1.367 -1.590 -1.838", "F 1.539 2.488 -0.196", "F -2.103 -0.978 0.575", "O 0.298 2.722 2.349", "O -1.949 1.118 2.054", "O -1.432 -3.130 1.856", "H 2.941 -0.693 0.829", "H 0.744 -0.579 2.037", "H 1.039 -2.147 0.088", "H -0.724 1.401 -0.886", "H 1.244 -0.482 -3.811", "H 3.259 0.797 -3.026", "H 1.297 2.024 -4.009", "H -0.479 -1.964 -1.737", "H -1.638 -1.343 -0.910", "H -0.474 2.130 2.192", "H 0.778 2.729 1.501", "H -2.701 1.670 1.795", "H -2.000 0.313 1.455", "H -0.480 -3.219 1.704", "H -1.682 -2.295 1.369"], "the products' complex": ["Ge 2.155 2.362 -0.270", "Ge 0.309 0.896 0.339", "Ge 0.736 -1.468 0.750", "O -2.085 0.372 3.064", "F 0.349 1.335 2.256", "F 0.100 0.431 -1.735", "O 2.308 -0.688 -2.684", "O -2.884 -1.273 0.906", "O -2.310 -0.639 -1.723", "H 2.592 3.243 0.919", "H 1.762 3.282 -1.445", "H 3.370 1.519 -0.713", "H -1.127 1.429 0.222", "H 0.236 -1.884 2.149", "H 2.258 -1.726 0.698", "H 0.065 -2.370 -0.305", "H -1.202 0.736 2.838", "H -2.335 -0.167 2.282", "H 3.011 -0.238 -2.193", "H 1.477 -0.276 -2.341", "H -2.648 -1.047 -0.027", "H -2.445 -2.121 1.070", "H -1.394 -0.266 -1.791", "H -2.299 -1.441 -2.266"], "held point 2": ["Ge -2.243 -1.988 0.681", "Ge -0.889 -0.033 0.138", "Ge 0.341 0.973 1.991", "O -2.116 1.307 -0.382", "F -0.955 3.230 -1.259", "F 1.842 -2.004 0.121", "O 0.417 -3.151 -1.661", "O 2.894 0.245 -0.386", "O 1.718 2.327 -1.802", "H -2.904 -2.562 -0.587", "H -1.364 -3.068 1.336", "H -3.344 -1.565 1.675", "H -0.123 -0.142 -1.188", "H 1.356 -0.016 2.590", "H 1.072 2.247 1.529", "H -0.681 1.358 3.081", "H -2.729 1.548 0.332", "H -1.480 2.440 -0.877", "H -0.266 -2.508 -1.900", "H 0.968 -2.683 -0.960", "H 3.196 0.586 0.468", "H 2.462 -0.646 -0.174", "H 0.812 2.537 -1.512", "H 2.017 1.567 -1.252"]}, "run_times": ["search by a learned potential (OrbMol-v2) plus a model of solvation (24 atoms): 591 s on 32 vCPUs (AMD EPYC).", "convergence of saddles, with the descents to their ends, by B3LYP-D4 in C-PCM water, in PySCF, 5 runs (24 atoms): 354 to 802 s each on 8 vCPUs (AMD EPYC).", "relaxation of the lowest candidates by B3LYP-D4 in C-PCM water, in PySCF, 4 runs (24 atoms): 393 to 644 s each on 8 vCPUs (AMD EPYC, Intel Xeon).", "vibrations by B3LYP-D4 in C-PCM water, in PySCF, 9 runs (12 to 24 atoms): 214 to 995 s each on 16 vCPUs (AMD EPYC, Intel Xeon).", "search by a learned potential (OrbMol-v2) plus a model of solvation, 3 runs (11 to 12 atoms): 18 to 333 s each on 16 vCPUs (AMD EPYC).", "relaxation of the lowest candidates by B3LYP-D4 in C-PCM water, in PySCF, 5 runs (2 to 12 atoms): 12 to 118 s each on 4 vCPUs (AMD EPYC).", "vibrations by B3LYP-D4 in C-PCM water, in PySCF, 4 runs (2 to 12 atoms): 7 to 311 s each on 4 vCPUs (AMD EPYC).", "search by a learned potential (OrbMol-v2) plus a model of solvation, 2 runs (2 to 3 atoms): 10 to 11 s each on 4 vCPUs (AMD EPYC).", "def2-TZVPD single points in PySCF, in four functionals in SMD water, and in ωB97M-V also in C-PCM and a vacuum, 13 runs (2 to 24 atoms): 11 to 998 s each on 4 vCPUs (AMD EPYC, Intel Xeon)."]}